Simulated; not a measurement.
{"series": "Pt adatoms at an A step (with a square microfacet) of metals' close-packed faces", "what_changes": "the substrate's metal", "about": "These values are gathered from the members' own records, and the series may have further members that aren't given here. A pair of members is compared in the methods that have both. The methods disagree on it if two put it in opposite orders, each by more than any stated margin, and it's otherwise too close to tell if one is within that margin. Signs are counted likewise. A percentage is null where the mean size is within the margin. Agreement between methods doesn't show that they're right.", "quantities": [{"quantity": "energy at the step's foot, from the terrace, in eV", "methods_and_checks": ["Plane-wave PAW in the DFT code. Sites and paths were searched on a learned potential that was corrected to each member's first method, and were converged in every semilocal one, while any hybrid's values are single points. The steps lie only four to six rows apart, and wider terraces weren't tried. That, the slab's thinness and its k-mesh can each move a small value by a large part of itself. It is negative where the step's foot binds the adatom more strongly than the terrace does. It wasn't checked against measurements."], "members": [{"member": "Mg(0001)", "note": "Its own record lists a doubt, and the adatom is only metastable on the surface.", "r²SCAN+rVV10": -1.199, "PBEsol": -1.195, "RPBE": -0.958}, {"member": "Al(111)", "note": "Its own record lists a doubt, and the adatom is only metastable on the surface.", "r²SCAN+rVV10": -1.241, "PBEsol": -1.175, "RPBE": -0.952}, {"member": "Ti(0001)", "note": "Its own record lists a doubt.", "PBEsol": -0.446, "r²SCAN+rVV10": -0.817, "RPBE": -0.429}, {"member": "Co(0001)", "note": "Its own record lists a doubt.", "RPBE": -0.905, "r²SCAN+rVV10": -1.011}, {"member": "fcc Co(111)", "RPBE": -0.842, "r²SCAN+rVV10": -0.987}, {"member": "Ni(111)", "RPBE": -0.981, "r²SCAN+rVV10": -1.315}, {"member": "Cu(111)", "note": "Its own record lists a doubt, and the adatom is only metastable on the surface.", "r²SCAN+rVV10": -1.101, "PBEsol": -1.098, "RPBE": -0.857}, {"member": "Zr(0001)", "note": "Its own record lists a doubt.", "PBEsol": -0.569, "r²SCAN+rVV10": -0.693, "RPBE": -0.372}, {"member": "Ru(0001)", "note": "Its own record lists a doubt.", "PBEsol": -1.244, "r²SCAN+rVV10": -1.197, "RPBE": -0.976}, {"member": "Rh(111)", "note": "Its own record lists a doubt.", "PBEsol": -1.234, "r²SCAN+rVV10": -1.188, "RPBE": -0.926}, {"member": "Pd(111)", "note": "Its own record lists a doubt, and the adatom is only metastable on the surface.", "PBEsol": -1.133, "r²SCAN+rVV10": -1.088, "RPBE": -0.857}, {"member": "Ag(111)", "note": "Its own record lists a doubt, and the adatom is only metastable on the surface.", "r²SCAN+rVV10": -1.062, "PBEsol": -1.052, "RPBE": -0.77}, {"member": "Hf(0001)", "note": "Its own record lists a doubt.", "PBEsol": -0.564, "r²SCAN+rVV10": -0.673, "RPBE": -0.365}, {"member": "Os(0001)", "r²SCAN+rVV10": -1.405, "PBEsol": -1.423, "RPBE": -1.153}, {"member": "Ir(111)", "r²SCAN+rVV10": -1.314, "PBEsol": -1.367, "RPBE": -1.041}, {"member": "Pt(111)", "note": "Its own record lists a doubt.", "PBEsol": -1.198, "r²SCAN+rVV10": -1.145, "RPBE": -0.893}, {"member": "Au(111)", "r²SCAN+rVV10": -1.164, "PBEsol": -1.172, "RPBE": -0.85}], "agreement": {"margin": 0.02, "RPBE against r²SCAN+rVV10": {"on_each_member's_sign": {"agree": 17, "disagree": 0}, "on_each_pair's_order": {"agree": 115, "disagree": 6, "too_close_to_tell": 15}, "mean_difference": 0.263, "mean_absolute_difference_as_percent_of_the_mean_size": 24.0, "mean_absolute_difference_in_changes_between_members_as_percent_of_their_mean_size": 32.1}, "PBEsol against r²SCAN+rVV10": {"on_each_member's_sign": {"agree": 14, "disagree": 0}, "on_each_pair's_order": {"agree": 77, "disagree": 5, "too_close_to_tell": 9}, "mean_difference": 0.0298, "mean_absolute_difference_as_percent_of_the_mean_size": 6.3, "mean_absolute_difference_in_changes_between_members_as_percent_of_their_mean_size": 45.6}}}, {"quantity": "adsorption energy at the step's foot, in eV", "methods_and_checks": ["Plane-wave PAW in the DFT code. Sites and paths were searched on a learned potential that was corrected to each member's first method, and were converged in every semilocal one, while any hybrid's values are single points. The steps lie only four to six rows apart, and wider terraces weren't tried. That, the slab's thinness and its k-mesh can each move a small value by a large part of itself. An adsorption energy is from the clean slab and the free atom, and is negative where the atom binds. Against 26 measured adsorption energies of metal atoms, nearly all on metals, r²SCAN+rVV10's median error is 26% (0.53 eV; always guessing the measured median gives 15%), and it binds too strongly in 21. That misses our mark of 10%."], "members": [{"member": "Mg(0001)", "note": "Its own record lists a doubt, and the adatom is only metastable on the surface.", "r²SCAN+rVV10": -6.969, "PBEsol": -7.258, "RPBE": -6.021}, {"member": "Al(111)", "note": "Its own record lists a doubt, and the adatom is only metastable on the surface.", "r²SCAN+rVV10": -7.663, "PBEsol": -7.944, "RPBE": -6.563}, {"member": "Ti(0001)", "note": "Its own record lists a doubt.", "PBEsol": -8.363, "r²SCAN+rVV10": -8.126, "RPBE": -7.024}, {"member": "Co(0001)", "note": "Its own record lists a doubt.", "RPBE": -5.336, "r²SCAN+rVV10": -6.477}, {"member": "fcc Co(111)", "RPBE": -5.309, "r²SCAN+rVV10": -6.394}, {"member": "Ni(111)", "RPBE": -5.027, "r²SCAN+rVV10": -6.333}, {"member": "Cu(111)", "note": "Its own record lists a doubt, and the adatom is only metastable on the surface.", "r²SCAN+rVV10": -5.945, "PBEsol": -6.117, "RPBE": -4.771}, {"member": "Zn(0001)", "note": "Its own record lists a doubt, and the adatom is only metastable on the surface.", "r²SCAN+rVV10": -6.156, "PBEsol": -6.395, "RPBE": -5.156}, {"member": "Zr(0001)", "note": "Its own record lists a doubt.", "PBEsol": -8.436, "r²SCAN+rVV10": -8.28, "RPBE": -7.118}, {"member": "Ru(0001)", "note": "Its own record lists a doubt.", "PBEsol": -7.005, "r²SCAN+rVV10": -6.716, "RPBE": -5.545}, {"member": "Rh(111)", "note": "Its own record lists a doubt.", "PBEsol": -6.435, "r²SCAN+rVV10": -6.142, "RPBE": -4.96}, {"member": "Pd(111)", "note": "Its own record lists a doubt, and the adatom is only metastable on the surface.", "PBEsol": -5.715, "r²SCAN+rVV10": -5.435, "RPBE": -4.253}, {"member": "Ag(111)", "note": "Its own record lists a doubt, and the adatom is only metastable on the surface.", "r²SCAN+rVV10": -5.178, "PBEsol": -5.355, "RPBE": -4.027}, {"member": "Hf(0001)", "note": "Its own record lists a doubt.", "PBEsol": -8.604, "r²SCAN+rVV10": -8.508, "RPBE": -7.273}, {"member": "Os(0001)", "r²SCAN+rVV10": -7.081, "PBEsol": -7.342, "RPBE": -5.872}, {"member": "Ir(111)", "r²SCAN+rVV10": -6.479, "PBEsol": -6.727, "RPBE": -5.252}, {"member": "Pt(111)", "note": "Its own record lists a doubt.", "PBEsol": -6.033, "r²SCAN+rVV10": -5.754, "RPBE": -4.576}, {"member": "Au(111)", "r²SCAN+rVV10": -5.162, "PBEsol": -5.407, "RPBE": -4.005}], "agreement": {"margin": 0.02, "all methods": {"on_each_member's_sign": {"agree": 18, "disagree": 0}, "on_each_pair's_order": {"agree": 147, "disagree": 5, "too_close_to_tell": 1}}, "RPBE against r²SCAN+rVV10": {"on_each_member's_sign": {"agree": 18, "disagree": 0}, "on_each_pair's_order": {"agree": 147, "disagree": 3, "too_close_to_tell": 3}, "mean_difference": 1.15, "mean_absolute_difference_as_percent_of_the_mean_size": 17.4, "mean_absolute_difference_in_changes_between_members_as_percent_of_their_mean_size": 7.8}, "PBEsol against r²SCAN+rVV10": {"on_each_member's_sign": {"agree": 15, "disagree": 0}, "on_each_pair's_order": {"agree": 103, "disagree": 0, "too_close_to_tell": 2}, "mean_difference": -0.236, "mean_absolute_difference_as_percent_of_the_mean_size": 3.6, "mean_absolute_difference_in_changes_between_members_as_percent_of_their_mean_size": 5.0}}}, {"quantity": "barrier for hopping along the step's foot, in eV", "methods_and_checks": ["Plane-wave PAW in the DFT code. Sites and paths were searched on a learned potential that was corrected to each member's first method, and were converged in every semilocal one, while any hybrid's values are single points. The steps lie only four to six rows apart, and wider terraces weren't tried. That, the slab's thinness and its k-mesh can each move a small value by a large part of itself. A barrier for hopping is the highest saddle on the lowest route that was found from the adatom's lowest site to a copy of it, less that site's energy. Against 5 measured barriers along steps, r²SCAN+rVV10's median error is 35% (0.27 eV), and against 10 measured Ehrlich–Schwoebel barriers it is 0.15 eV (120% of their mean size), with 0.68 eV the worst. PBEsol's are 39% and 136%, and RPBE's 30% and 98%. Always guessing the median measured value would err by 18% and 0.05 eV (44%), so both miss our marks. It was noticed afterwards that one measured descent probably counts from a trap at the step's brink. Counted so, r²SCAN+rVV10's median error falls to 0.10 eV (85%), which still misses. Real steps have kinks, at which descent can be easier."], "members": [{"member": "Ti(0001)", "note": "Its own record lists a doubt.", "PBEsol": 0.345, "r²SCAN+rVV10": 0.489, "RPBE": 0.392}, {"member": "Co(0001)", "note": "Its own record lists a doubt.", "RPBE": 0.525, "r²SCAN+rVV10": 0.548}, {"member": "fcc Co(111)", "RPBE": 0.411, "r²SCAN+rVV10": 0.494}, {"member": "Ni(111)", "RPBE": 0.476, "r²SCAN+rVV10": 0.628}, {"member": "Cu(111)", "note": "Its own record lists a doubt, and the adatom is only metastable on the surface.", "r²SCAN+rVV10": 0.522, "PBEsol": 0.529, "RPBE": 0.472}, {"member": "Zn(0001)", "note": "Its own record lists a doubt, and the adatom is only metastable on the surface.", "r²SCAN+rVV10": 0.14, "PBEsol": 0.153, "RPBE": 0.107}, {"member": "Zr(0001)", "note": "Its own record lists a doubt.", "PBEsol": 0.511, "r²SCAN+rVV10": 0.609, "RPBE": 0.528}, {"member": "Ru(0001)", "note": "Its own record lists a doubt.", "PBEsol": 0.831, "r²SCAN+rVV10": 0.793, "RPBE": 0.69}, {"member": "Rh(111)", "note": "Its own record lists a doubt.", "PBEsol": 0.71, "r²SCAN+rVV10": 0.666, "RPBE": 0.6}, {"member": "Pd(111)", "note": "Its own record lists a doubt, and the adatom is only metastable on the surface.", "PBEsol": 0.684, "r²SCAN+rVV10": 0.595, "RPBE": 0.551}, {"member": "Ag(111)", "note": "Its own record lists a doubt, and the adatom is only metastable on the surface.", "r²SCAN+rVV10": 0.582, "PBEsol": 0.616, "RPBE": 0.503}, {"member": "Hf(0001)", "note": "Its own record lists a doubt.", "PBEsol": 0.69, "r²SCAN+rVV10": 0.767, "RPBE": 0.668}, {"member": "Os(0001)", "r²SCAN+rVV10": 0.982, "PBEsol": 1.015, "RPBE": 0.865}, {"member": "Ir(111)", "r²SCAN+rVV10": 0.872, "PBEsol": 0.912, "RPBE": 0.784}, {"member": "Pt(111)", "note": "Its own record lists a doubt.", "PBEsol": 0.908, "r²SCAN+rVV10": 0.87, "RPBE": 0.786}, {"member": "Au(111)", "r²SCAN+rVV10": 0.774, "PBEsol": 0.827, "RPBE": 0.685}], "agreement": {"margin": 0.02, "RPBE against r²SCAN+rVV10": {"on_each_member's_sign": {"agree": 16, "disagree": 0}, "on_each_pair's_order": {"agree": 107, "disagree": 4, "too_close_to_tell": 9}, "mean_difference": -0.0805, "mean_absolute_difference_as_percent_of_the_mean_size": 12.5, "mean_absolute_difference_in_changes_between_members_as_percent_of_their_mean_size": 16.4}, "PBEsol against r²SCAN+rVV10": {"on_each_member's_sign": {"agree": 13, "disagree": 0}, "on_each_pair's_order": {"agree": 69, "disagree": 1, "too_close_to_tell": 8}, "mean_difference": 0.00538, "mean_absolute_difference_as_percent_of_the_mean_size": 8.2, "mean_absolute_difference_in_changes_between_members_as_percent_of_their_mean_size": 29.4}}}, {"quantity": "Ehrlich–Schwoebel barrier, by a hop, in eV", "methods_and_checks": ["Plane-wave PAW in the DFT code. Sites and paths were searched on a learned potential that was corrected to each member's first method, and were converged in every semilocal one, while any hybrid's values are single points. The steps lie only four to six rows apart, and wider terraces weren't tried. That, the slab's thinness and its k-mesh can each move a small value by a large part of itself. An Ehrlich–Schwoebel barrier is the descent's saddle less that of the terrace's hop. Against 5 measured barriers along steps, r²SCAN+rVV10's median error is 35% (0.27 eV), and against 10 measured Ehrlich–Schwoebel barriers it is 0.15 eV (120% of their mean size), with 0.68 eV the worst. PBEsol's are 39% and 136%, and RPBE's 30% and 98%. Always guessing the median measured value would err by 18% and 0.05 eV (44%), so both miss our marks. It was noticed afterwards that one measured descent probably counts from a trap at the step's brink. Counted so, r²SCAN+rVV10's median error falls to 0.10 eV (85%), which still misses. Real steps have kinks, at which descent can be easier."], "members": [{"member": "Ti(0001)", "note": "Its own record lists a doubt.", "PBEsol": 1.257, "r²SCAN+rVV10": 1.003, "RPBE": 0.908}, {"member": "Co(0001)", "note": "Its own record lists a doubt.", "RPBE": 0.327, "r²SCAN+rVV10": 0.604}, {"member": "fcc Co(111)", "RPBE": 0.393, "r²SCAN+rVV10": 0.61}, {"member": "Ni(111)", "RPBE": 0.451, "r²SCAN+rVV10": 0.619}, {"member": "Cu(111)", "note": "Its own record lists a doubt, and the adatom is only metastable on the surface.", "r²SCAN+rVV10": 0.895, "PBEsol": 0.861, "RPBE": 0.691}, {"member": "Zr(0001)", "note": "Its own record lists a doubt.", "PBEsol": 1.083, "r²SCAN+rVV10": 1.008, "RPBE": 0.875}, {"member": "Ru(0001)", "note": "Its own record lists a doubt.", "PBEsol": 0.254, "r²SCAN+rVV10": 0.268, "RPBE": 0.126}, {"member": "Rh(111)", "note": "Its own record lists a doubt.", "PBEsol": 0.337, "r²SCAN+rVV10": 0.332, "RPBE": 0.228}, {"member": "Pd(111)", "note": "Its own record lists a doubt, and the adatom is only metastable on the surface.", "PBEsol": 0.491, "r²SCAN+rVV10": 0.594, "RPBE": 0.394}, {"member": "Ag(111)", "note": "Its own record lists a doubt, and the adatom is only metastable on the surface.", "r²SCAN+rVV10": 0.816, "PBEsol": 0.79, "RPBE": 0.624}, {"member": "Hf(0001)", "note": "Its own record lists a doubt.", "PBEsol": 1.062, "r²SCAN+rVV10": 0.977, "RPBE": 0.827}, {"member": "Os(0001)", "r²SCAN+rVV10": -0.314, "PBEsol": -0.279, "RPBE": -0.389}, {"member": "Ir(111)", "r²SCAN+rVV10": -0.122, "PBEsol": -0.154, "RPBE": -0.233}, {"member": "Pt(111)", "note": "Its own record lists a doubt.", "PBEsol": -0.085, "r²SCAN+rVV10": -0.083, "RPBE": -0.166}, {"member": "Au(111)", "r²SCAN+rVV10": 0.364, "PBEsol": 0.366, "RPBE": 0.273}], "agreement": {"margin": 0.02, "RPBE against r²SCAN+rVV10": {"on_each_member's_sign": {"agree": 15, "disagree": 0}, "on_each_pair's_order": {"agree": 99, "disagree": 0, "too_close_to_tell": 6}, "mean_difference": -0.149, "mean_absolute_difference_as_percent_of_the_mean_size": 26.0, "mean_absolute_difference_in_changes_between_members_as_percent_of_their_mean_size": 14.0}, "PBEsol against r²SCAN+rVV10": {"on_each_member's_sign": {"agree": 12, "disagree": 0}, "on_each_pair's_order": {"agree": 65, "disagree": 0, "too_close_to_tell": 1}, "mean_difference": 0.0204, "mean_absolute_difference_as_percent_of_the_mean_size": 9.8, "mean_absolute_difference_in_changes_between_members_as_percent_of_their_mean_size": 16.6}}}, {"quantity": "Ehrlich–Schwoebel barrier, by exchange, in eV", "methods_and_checks": ["Plane-wave PAW in the DFT code. Sites and paths were searched on a learned potential that was corrected to each member's first method, and were converged in every semilocal one, while any hybrid's values are single points. The steps lie only four to six rows apart, and wider terraces weren't tried. That, the slab's thinness and its k-mesh can each move a small value by a large part of itself. An Ehrlich–Schwoebel barrier is the descent's saddle less that of the terrace's hop. Against 5 measured barriers along steps, r²SCAN+rVV10's median error is 35% (0.27 eV), and against 10 measured Ehrlich–Schwoebel barriers it is 0.15 eV (120% of their mean size), with 0.68 eV the worst. PBEsol's are 39% and 136%, and RPBE's 30% and 98%. Always guessing the median measured value would err by 18% and 0.05 eV (44%), so both miss our marks. It was noticed afterwards that one measured descent probably counts from a trap at the step's brink. Counted so, r²SCAN+rVV10's median error falls to 0.10 eV (85%), which still misses. Real steps have kinks, at which descent can be easier."], "members": [{"member": "Ti(0001)", "note": "Its own record lists a doubt.", "PBEsol": 0.244, "r²SCAN+rVV10": 0.056, "RPBE": 0.37}, {"member": "Co(0001)", "note": "Its own record lists a doubt.", "RPBE": -0.049, "r²SCAN+rVV10": -0.213}, {"member": "fcc Co(111)", "RPBE": -0.043, "r²SCAN+rVV10": -0.156}, {"member": "Ni(111)", "RPBE": 0.018, "r²SCAN+rVV10": -0.036}, {"member": "Cu(111)", "note": "Its own record lists a doubt, and the adatom is only metastable on the surface.", "r²SCAN+rVV10": -0.104, "PBEsol": -0.106, "RPBE": -0.085}, {"member": "Zr(0001)", "note": "Its own record lists a doubt.", "PBEsol": -0.018, "r²SCAN+rVV10": 0.019, "RPBE": 0.299}, {"member": "Ru(0001)", "note": "Its own record lists a doubt.", "PBEsol": 0.352, "r²SCAN+rVV10": 0.293, "RPBE": 0.346}, {"member": "Rh(111)", "note": "Its own record lists a doubt.", "PBEsol": 0.238, "r²SCAN+rVV10": 0.193, "RPBE": 0.256}, {"member": "Pd(111)", "note": "Its own record lists a doubt, and the adatom is only metastable on the surface.", "PBEsol": -0.001, "r²SCAN+rVV10": 0.03, "RPBE": 0.027}, {"member": "Ag(111)", "note": "Its own record lists a doubt, and the adatom is only metastable on the surface.", "r²SCAN+rVV10": -0.134, "PBEsol": -0.092, "RPBE": -0.102}, {"member": "Hf(0001)", "note": "Its own record lists a doubt.", "PBEsol": 0.471, "r²SCAN+rVV10": 0.502, "RPBE": 0.7}, {"member": "Ir(111)", "r²SCAN+rVV10": 0.232, "PBEsol": 0.276, "RPBE": 0.268}, {"member": "Pt(111)", "note": "Its own record lists a doubt.", "PBEsol": -0.196, "r²SCAN+rVV10": -0.197, "RPBE": -0.208}, {"member": "Au(111)", "r²SCAN+rVV10": -0.319, "PBEsol": -0.289, "RPBE": -0.262}], "agreement": {"margin": 0.02, "RPBE against r²SCAN+rVV10": {"on_each_member's_sign": {"agree": 12, "disagree": 0, "too_close_to_tell": 2}, "on_each_pair's_order": {"agree": 76, "disagree": 9, "too_close_to_tell": 6}, "mean_difference": 0.0978, "mean_absolute_difference_as_percent_of_the_mean_size": 56.2, "mean_absolute_difference_in_changes_between_members_as_percent_of_their_mean_size": 43.0}, "PBEsol against r²SCAN+rVV10": {"on_each_member's_sign": {"agree": 9, "disagree": 0, "too_close_to_tell": 2}, "on_each_pair's_order": {"agree": 52, "disagree": 0, "too_close_to_tell": 3}, "mean_difference": 0.028, "mean_absolute_difference_as_percent_of_the_mean_size": 24.5, "mean_absolute_difference_in_changes_between_members_as_percent_of_their_mean_size": 23.7}}}]}